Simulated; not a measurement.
{"material": "amorphous SiO₂/largely crystalline HfO₂ with an oxide layer of 75% Ge and 25% Nb", "family": "dipole layers between amorphous silica and largely crystalline hafnia", "design": {"dopant": "Nb", "codopant": "Ge", "share": 75}, "added_cations_1e14_per_cm2": {"Ge": 5.44, "Nb": 1.81}, "method": "Learned potentials made this structure. NEP89 quenched the two films, and PET-MAD relaxed them, and then, with every mass set to 25 u, melted the middle of the stack at 5000 K, held it at 3200 K for 4.5 ps, cooled it to 1400 K in 9 ps and then to 100 K, and relaxed it. r²SCAN at 500 eV (PAW, Γ point, dipole correction) then relaxed it for up to 12 steps, towards 0.12 eV/Å. Atoms tagged 0 stayed where the potentials put them, and those tagged 2 moved as one body. The undoped stacks' and crystalline oxides' values were calculated beforehand in the DFT code, with the same PAW files. A threshold shift is the vacuum step of a blank, which is the same stack with a layer of HfO₂, less this stack's.", "check_against_measurements": "This method missed its check: for six elements, differences between mean shifts were 0.32 V off, where 0.25 was allowed and predicting no change gives 0.44. That supports a large change's direction, and not its size. The other quantities are unchecked. No measured shift was compared for Ge. No measured shift was compared for Nb.", "limits": "There is no silicon channel, gate metal or fixed charge, and the layer was put at the interface by hand. The potentials have no explicit long-range electrostatics. PET-MAD's energies favour large dipoles more than r²SCAN's do, so it probably exaggerates differences between layers. The slab's free faces can set its gap. The melt's height is fixed by an assumed volume for each oxide, which the added thickness mostly repeats.", "note": "This is one small glass. Its step scatters from glass to glass by 0.6 to 1.2 V, depending on the layer, so only the mean of many is a prediction. A state's shares are as the DFT code divides it among the atoms, and another division would give other shares.", "zero_of_the_shifts": "The blank only adds HfO₂ to HfO₂, which should shift nothing, yet its vacuum step lies 0.26 ± 0.05 V from that of the stack with no layer, for an unknown cause. So the zero of these shifts is unsure by about that much, and those from the blank were mostly more negative than the measured ones. This layer's mean shift is negative from the blank and positive from the stack with no layer, so the calculation doesn't show which way it moves a threshold.", "threshold_shift_of_all_cells_V": {"mean": -0.084, "standard_error": 0.078, "cells": 128, "mean_from_the_stack_with_no_layer": 0.18}, "r2SCAN": {"vacuum_step_hafnia_less_silica_eV": -2.563, "slab_gap_eV": 3.39, "highest_filled_state_shares": {"Si": 0.03, "O": 0.96, "Hf": 0.0, "Nb": 0.01, "Ge": 0.01}, "lowest_empty_state_shares": {"Si": 0.0, "O": 0.35, "Hf": 0.07, "Nb": 0.53, "Ge": 0.05}, "threshold_shift_V": 1.191, "largest_force_left_eV_per_angstrom": 0.053, "dopants": {"Ge": {"effective_coordination_number": 4.06, "oxygen_bond_angstrom": 1.761, "share_of_its_oxygens_on_Si": 0.41, "share_of_its_oxygens_on_Hf": 0.27}, "Nb": {"effective_coordination_number": 4.54, "oxygen_bond_angstrom": 1.906, "share_of_its_oxygens_on_Si": 0.2, "share_of_its_oxygens_on_Hf": 0.4}}, "Si_O_Si_bridges": 40, "oxygens_on_one_Si": 16, "O_O_bonds": 0}, "structure_from_the_learned_potentials": {"cell_angstrom": [10.5, 10.5, 30.0], "elements": "Si Si Si O Si O Si O O O O Si Si Si Si O O Si O Si Si O O Si O Si O O Si O O Si O Si O Si Si O Si Si Si O O O O O O O O Si O O O O Si O O O O O O O O O O O O O O O O O O Hf Hf O O O O O O O O O Hf O O O O O O O O Hf O O O Hf O Hf O O Hf O Hf Hf Hf O O O Hf O O Hf Hf O O Hf O O Hf Hf O O O Hf Hf O O Hf Hf O Hf O O O O Hf Hf O O Hf O O Nb Ge O O O O O O O O O O Nb O Ge Ge O Ge O O Ge O O O Ge", "tags": "1011110001110111010111011010011010000100011100000101010010010000010101112111121121112221222121112212112211222222221122221121211112112121121212211111111111111111111111111", "positions_angstrom": [[4.404, 7.056, 10.88], [4.583, 10.281, 6.415], [3.289, 4.85, 12.424], [0.062, 0.351, 11.888], [8.735, 7.246, 12.035], [8.17, 4.048, 10.399], [7.96, 3.932, 8.801], [3.571, 0.845, 5.657], [2.392, 4.998, 7.919], [6.186, 2.324, 14.872], [5.738, 6.878, 9.959], [7.366, 7.514, 15.851], [2.43, 1.911, 6.174], [0.95, 0.18, 13.212], [4.199, 2.471, 10.763], [3.19, 1.176, 10.374], [4.439, 0.126, 8.018], [0.296, 5.558, 13.103], [9.932, 1.533, 7.674], [8.289, 4.428, 11.98], [9.588, 9.943, 10.994], [1.893, 8.926, 20.156], [4.771, 2.489, 9.196], [10.11, 0.014, 17.102], [3.318, 3.732, 11.248], [3.667, 1.329, 8.82], [3.145, 6.616, 9.971], [2.744, 3.464, 5.746], [8.448, 7.494, 6.972], [7.943, 8.388, 14.568], [2.428, 10.16, 12.914], [3.612, 7.319, 6.702], [1.788, 3.621, 15.901], [7.721, 10.218, 6.234], [0.664, 5.128, 6.053], [2.115, 6.365, 8.751], [6.062, 6.389, 8.441], [7.531, 3.244, 12.762], [2.249, 4.91, 6.294], [8.604, 1.15, 8.527], [9.87, 1.815, 6.07], [5.341, 2.164, 11.809], [0.055, 8.893, 10.207], [8.897, 6.816, 10.484], [9.361, 3.34, 5.732], [0.924, 1.578, 5.605], [7.606, 2.42, 8.342], [9.434, 7.773, 8.25], [8.337, 8.736, 5.932], [10.08, 7.458, 9.63], [4.711, 6.505, 7.58], [4.394, 5.987, 12.109], [7.852, 10.403, 7.846], [8.588, 8.919, 11.893], [9.651, 4.77, 6.476], [9.295, 4.494, 8.049], [0.698, 6.336, 9.464], [6.132, 10.405, 5.888], [3.072, 6.178, 5.646], [7.767, 5.968, 12.46], [4.128, 8.732, 6.116], [7.008, 7.414, 7.666], [8.808, 6.131, 6.142], [6.715, 4.896, 8.43], [2.352, 7.602, 7.712], [10.168, 7.034, 12.782], [8.712, 0.802, 5.49], [4.322, 8.567, 11.466], [2.51, 1.845, 7.801], [8.878, 0.562, 10.03], [5.979, 6.855, 15.296], [9.878, 4.444, 12.359], [8.708, 1.651, 24.436], [0.35, 8.491, 18.959], [5.582, 8.674, 18.501], [2.934, 0.999, 15.816], [1.607, 6.808, 18.917], [8.677, 3.402, 22.482], [9.87, 1.684, 20.808], [4.44, 8.635, 20.731], [1.023, 8.637, 24.51], [6.75, 7.275, 19.597], [5.032, 3.366, 19.199], [3.339, 6.062, 16.0], [4.832, 5.14, 22.966], [8.711, 8.644, 24.446], [8.675, 10.391, 22.49], [3.704, 8.138, 14.156], [5.952, 3.393, 22.67], [3.462, 1.644, 24.448], [8.68, 6.902, 22.48], [6.88, 10.119, 19.469], [0.707, 6.896, 22.681], [5.796, 5.325, 19.189], [4.347, 8.649, 16.894], [9.93, 5.104, 20.778], [3.463, 8.635, 24.436], [7.421, 6.893, 24.062], [4.649, 1.531, 20.902], [10.088, 5.148, 22.967], [3.702, 4.124, 13.825], [0.578, 9.201, 17.12], [7.416, 3.397, 24.062], [3.428, 6.873, 22.488], [3.228, 6.933, 20.314], [6.815, 3.187, 16.666], [10.088, 8.643, 22.979], [3.422, 10.396, 22.491], [3.423, 3.384, 22.482], [3.461, 5.131, 24.442], [10.088, 1.645, 22.974], [1.021, 1.646, 24.504], [1.018, 5.146, 24.5], [7.419, 10.395, 24.07], [9.74, 4.953, 16.296], [2.771, 2.473, 18.353], [0.7, 3.395, 22.684], [2.172, 10.391, 24.08], [6.272, 8.641, 24.494], [0.701, 10.393, 22.696], [6.066, 1.526, 19.411], [3.252, 3.203, 20.328], [6.267, 5.144, 24.492], [8.076, 0.577, 13.497], [8.708, 5.152, 24.433], [8.681, 3.261, 20.272], [8.624, 0.086, 20.42], [6.479, 4.959, 17.404], [7.427, 4.926, 20.367], [2.171, 6.887, 24.073], [8.416, 6.749, 20.415], [9.705, 10.39, 18.704], [4.831, 1.645, 22.972], [9.525, 8.668, 20.73], [6.269, 1.65, 24.495], [7.719, 2.691, 18.571], [7.398, 1.758, 20.88], [4.839, 8.639, 22.97], [3.15, 10.474, 20.46], [5.947, 10.394, 22.686], [4.276, 0.169, 18.72], [2.172, 3.391, 24.071], [5.953, 6.89, 22.671], [4.47, 5.267, 20.854], [3.925, 1.656, 17.246], [1.442, 1.939, 15.543], [5.288, 0.033, 13.368], [1.001, 1.679, 13.903], [4.47, 3.393, 16.409], [0.054, 9.74, 14.218], [2.109, 1.6, 20.64], [4.444, 6.83, 18.766], [8.588, 3.504, 15.876], [0.27, 5.353, 14.695], [7.012, 8.39, 17.162], [0.351, 1.42, 16.785], [6.508, 1.644, 13.26], [10.343, 4.319, 18.21], [3.348, 4.409, 15.498], [4.015, 9.408, 12.992], [5.868, 1.444, 17.327], [4.363, 7.479, 15.615], [8.788, 10.461, 16.183], [1.811, 5.476, 12.552], [0.58, 5.39, 19.352], [8.527, 6.442, 16.188], [2.039, 4.83, 20.227], [9.668, 6.82, 18.874], [8.822, 9.884, 14.513]]}, "structure_after_r2SCAN": {"cell_angstrom": [10.5, 10.5, 30.0], "elements": "Si Si Si O Si O Si O O O O Si Si Si Si O O Si O Si Si O O Si O Si O O Si O O Si O Si O Si Si O Si Si Si O O O O O O O O Si O O O O Si O O O O O O O O O O O O O O O O O O Hf Hf O O O O O O O O O Hf O O O O O O O O Hf O O O Hf O Hf O O Hf O Hf Hf Hf O O O Hf O O Hf Hf O O Hf O O Hf Hf O O O Hf Hf O O Hf Hf O Hf O O O O Hf Hf O O Hf O O Nb Ge O O O O O O O O O O Nb O Ge Ge O Ge O O Ge O O O Ge", "tags": "1011110001110111010111011010011010000100011100000101010010010000010101112111121121112221222121112212112211222222221122221121211112112121121212211111111111111111111111111", "positions_angstrom": [[4.406, 7.019, 10.901], [4.583, 10.281, 6.415], [3.322, 4.788, 12.466], [0.063, 0.295, 11.962], [8.764, 7.202, 12.036], [8.171, 4.025, 10.406], [7.96, 3.932, 8.801], [3.571, 0.845, 5.657], [2.392, 4.998, 7.919], [6.218, 2.357, 14.923], [5.733, 6.857, 9.969], [7.46, 7.399, 15.963], [2.43, 1.911, 6.174], [0.962, 0.098, 13.278], [4.256, 2.402, 10.781], [3.232, 1.129, 10.382], [4.439, 0.126, 8.018], [0.322, 5.5, 13.117], [9.932, 1.533, 7.674], [8.309, 4.384, 11.987], [9.593, 9.92, 11.019], [2.016, 8.858, 20.289], [4.771, 2.489, 9.196], [10.204, -0.085, 17.225], [3.379, 3.642, 11.327], [3.667, 1.329, 8.82], [3.137, 6.619, 9.988], [2.744, 3.464, 5.746], [8.448, 7.494, 6.972], [8.004, 8.31, 14.699], [2.439, 10.065, 12.992], [3.612, 7.319, 6.702], [1.81, 3.561, 15.974], [7.721, 10.218, 6.234], [0.664, 5.128, 6.053], [2.115, 6.365, 8.751], [6.062, 6.389, 8.441], [7.578, 3.185, 12.785], [2.249, 4.91, 6.294], [8.604, 1.15, 8.527], [9.87, 1.815, 6.07], [5.421, 2.066, 11.801], [0.06, 8.874, 10.231], [8.906, 6.795, 10.482], [9.361, 3.34, 5.732], [0.924, 1.578, 5.605], [7.606, 2.42, 8.342], [9.434, 7.773, 8.25], [8.337, 8.736, 5.932], [10.081, 7.45, 9.624], [4.711, 6.505, 7.58], [4.406, 5.933, 12.118], [7.852, 10.403, 7.846], [8.606, 8.878, 11.929], [9.651, 4.77, 6.476], [9.295, 4.494, 8.049], [0.697, 6.33, 9.46], [6.132, 10.405, 5.888], [3.072, 6.178, 5.646], [7.797, 5.925, 12.472], [4.128, 8.732, 6.116], [7.008, 7.414, 7.666], [8.808, 6.131, 6.142], [6.715, 4.896, 8.43], [2.352, 7.602, 7.712], [10.194, 6.975, 12.789], [8.712, 0.802, 5.49], [4.356, 8.512, 11.549], [2.51, 1.845, 7.801], [8.902, 0.546, 10.04], [6.056, 6.752, 15.43], [9.898, 4.392, 12.374], [8.819, 1.56, 24.581], [0.468, 8.414, 19.105], [5.714, 8.583, 18.615], [3.017, 0.961, 15.93], [1.723, 6.726, 19.099], [8.788, 3.311, 22.626], [9.985, 1.587, 20.946], [4.562, 8.542, 20.888], [1.134, 8.546, 24.654], [6.87, 7.185, 19.752], [5.116, 3.276, 19.318], [3.383, 6.015, 16.08], [4.943, 5.049, 23.111], [8.822, 8.553, 24.59], [8.786, 10.3, 22.634], [3.807, 8.109, 14.27], [6.063, 3.302, 22.814], [3.573, 1.553, 24.593], [8.791, 6.811, 22.625], [6.995, 10.041, 19.587], [0.818, 6.805, 22.825], [5.918, 5.226, 19.316], [4.465, 8.556, 17.027], [10.063, 5.018, 20.921], [3.574, 8.544, 24.581], [7.532, 6.802, 24.207], [4.784, 1.446, 21.043], [10.198, 5.057, 23.112], [3.731, 4.096, 13.895], [0.672, 9.103, 17.256], [7.527, 3.306, 24.207], [3.539, 6.782, 22.633], [3.363, 6.84, 20.454], [6.926, 3.117, 16.727], [10.199, 8.552, 23.124], [3.533, 10.306, 22.636], [3.534, 3.293, 22.627], [3.572, 5.04, 24.587], [10.199, 1.554, 23.119], [1.132, 1.555, 24.649], [1.129, 5.055, 24.645], [7.53, 10.304, 24.215], [9.884, 4.862, 16.363], [2.841, 2.376, 18.498], [0.811, 3.304, 22.828], [2.283, 10.3, 24.224], [6.383, 8.55, 24.638], [0.812, 10.302, 22.841], [6.185, 1.448, 19.511], [3.361, 3.095, 20.464], [6.378, 5.053, 24.636], [8.074, 0.516, 13.65], [8.819, 5.061, 24.578], [8.812, 3.166, 20.366], [8.734, -0.001, 20.553], [6.57, 4.855, 17.528], [7.567, 4.829, 20.47], [2.282, 6.796, 24.218], [8.537, 6.659, 20.547], [9.795, 10.299, 18.831], [4.942, 1.554, 23.116], [9.648, 8.58, 20.876], [6.38, 1.559, 24.64], [7.831, 2.608, 18.684], [7.519, 1.679, 20.984], [4.95, 8.548, 23.114], [3.297, 10.381, 20.588], [6.058, 10.303, 22.83], [4.406, 0.108, 18.844], [2.283, 3.3, 24.215], [6.064, 6.799, 22.816], [4.599, 5.181, 20.998], [4.01, 1.628, 17.358], [1.501, 1.855, 15.639], [5.288, 0.018, 13.458], [1.039, 1.584, 14.008], [4.487, 3.359, 16.517], [0.076, 9.656, 14.289], [2.237, 1.493, 20.798], [4.564, 6.736, 18.902], [8.725, 3.411, 15.993], [0.313, 5.298, 14.713], [7.138, 8.257, 17.302], [0.459, 1.315, 16.917], [6.54, 1.614, 13.32], [10.449, 4.249, 18.328], [3.377, 4.362, 15.567], [4.049, 9.358, 13.065], [5.958, 1.409, 17.419], [4.448, 7.414, 15.718], [8.882, 10.371, 16.309], [1.838, 5.403, 12.573], [0.698, 5.299, 19.485], [8.622, 6.319, 16.284], [2.157, 4.72, 20.354], [9.791, 6.74, 19.013], [8.859, 9.816, 14.628]]}, "run_times": ["melt and quench of 2 cells with the learned potential PET-MAD, 64 runs (169 atoms): 3,325 to 6,371 s each on 4 vCPUs (AMD EPYC, Intel Xeon).", "r²SCAN relaxation, 128 runs (169 atoms): 109 to 1,990 s each on 16 vCPUs (AMD EPYC, Intel Xeon).", "HSE06 single point, 4 runs (169 atoms): 419 to 728 s each on 16 vCPUs (AMD EPYC, Intel Xeon)."]}